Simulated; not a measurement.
{"formula": "PrSn3", "space_group": "Pm-3m", "property": "Bader charges", "method": {"name": "r²SCAN, with Bader's analysis of the density", "program": "our DFT code", "known_error": "In our tests on ten compounds of lanthanides with 4f in the core, our DFT code's charge on the lanthanide was 0.03 to 0.08 e higher than VASP's, and no other element's differed by more."}, "notes": ["A Bader charge is not an oxidation state: in a salt it's usually smaller, and in an alloy it also counts how the atoms share the space.", "Our own script averages the atoms' charges, and gives any maximum of the density on a bond between two like atoms of a non-metal or metalloid to those atoms.", "Electrons between the atoms, as in an electride, count as an atom's unless the density has a maximum there.", "The values leave out spin–orbit coupling.", "The remaining notes are on the crystal's structure and ground state.", "Pr is calculated as trivalent, with its 4f electrons held in the core, so their moment and levels are left out. Its PAW file is pslibrary's, regenerated with an added f projector that was set by agreement with VASP.", "r²SCAN puts grey tin, the reference for Sn, about 0.1 eV per atom too far below white tin, the metal (against the real difference in Mehl et al., arXiv:2010.07168). So a metal's formation energy can be about 0.1 eV too high for each Sn atom, as our fit to measured intermetallics also finds, with a wide scatter. That changes its energy above the hull only where elemental Sn is a competing phase.", "The ground state's values with spin–orbit coupling are our DFT code's without it, plus the changes that VASP finds in r²SCAN, since our DFT code can't add it with our PAW files that hold 4f electrons in the core."], "structure": {"cell": {"a": 4.78}, "sites": [["Pr", "1a", 0, 0, 0], ["Sn", "3c", 0, 0.5, 0.5]], "relaxed_in": "r²SCAN", "starting_structure": "a measured one from the Crystallography Open Database"}, "values": {"mean_charges_e": {"Pr": 1.37, "Sn": -0.46}, "mean_basin_volumes_Å3": {"Pr": 22.0, "Sn": 29.1}}, "ground_state": {"method": "r²SCAN", "program": "our DFT code", "energy_above_hull_meV_per_atom": 42, "magnetic_order_without_4f_moments": "none"}, "run_times": {"this_property": ["Our DFT code, r²SCAN single point with Bader charges (4 atoms, 2,048 k-points): 10 s on 4 vCPUs (AMD EPYC)."]}}